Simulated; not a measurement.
{"formula": "HfRh3", "space_group": "Pm-3m", "property": "sound speeds, the Debye temperature, and rough estimates of the thermal conductivity", "method": {"name": "Christoffel's equation for sound, starting from the crystal as relaxed in revTPSS", "program": "VASP 6.6.1", "run_in": "revTPSS", "by_quantity": ["Debye temperature, longitudinal speed of sound, transverse speed of sound: revTPSS, from the elastic constants"], "in_general": "The elastic constants, from strained cells in the ground state's own method, give the speeds and the Debye temperature. Cahill's model gives the conductivity of a glass, and Slack's formula a rough one for the crystal, with no scattering calculated and the anharmonicity guessed from Poisson's ratio. In our test on 51 measured crystals, with r²SCAN's elastic constants, Slack's was typically off by a factor of 2.6, either way. The ground state's own program gives the stresses. Our own scripts fit the elastic constants to them, and apply the published formulas."}, "values": {"longitudinal_sound_speed_of_a_polycrystal_in_km/s": 5.61, "shear_sound_speed_of_a_polycrystal_in_km/s": 3.14, "Debye_mean_of_the_sound_speeds_in_km/s": 3.46, "highest_sound_speed_in_any_direction_in_km/s": 5.95, "lowest_sound_speed_in_any_direction_in_km/s": 2.58, "acoustic_impedance_of_a_polycrystal_in_MRayl": 76.7, "Debye_temperature_from_the_elastic_constants_in_K": 420, "least_lattice_thermal_conductivity_at_300_K_by_Cahill's_model_in_W/(m_K)": 0.97, "lattice_thermal_conductivity_at_300_K_by_Slack's_formula_in_W/(m_K)": null}, "structure": {"cell": {"a": 3.895}, "sites": [["Hf", "1a", 0, 0, 0], ["Rh", "3c", 0, 0.5, 0.5]], "relaxed_in": "revTPSS", "starting_structure": "a measured one from the Crystallography Open Database"}, "notes_on_the_results": {"notes": ["Sound, from the elastic constants by VASP's revTPSS: in a polycrystal 5.61 km/s lengthwise and 3.14 in shear, from a bulk modulus of 251 GPa, a shear modulus of 135 GPa and a density of 13.69 g/cm³. Its acoustic impedance is 76.7 MRayl.", "The three waves' speeds in km/s are 5.21, 3.58 and 3.58 along a. Over all directions they range from 2.58 to 5.95.", "Debye temperature: 420 K, from a mean speed of 3.46 km/s, which is over the single crystal's directions and weights the slowest waves most.", "Cahill's model gives 0.97 W/(m K) at 300 K for the conductivity that its lattice would have as a glass, which is roughly the least that it could have.", "In revTPSS it is a metal, whose electrons carry and scatter heat, so Slack's estimate is left out."]}, "run_times": {"this_calculation": ["The learned potential PET-OMat, finite-difference Hessian to precondition DFT's relaxation, 2 runs (4 atoms): 1 s each on 4 vCPUs (AMD EPYC).", "VASP, revTPSS relaxation in a fixed cell for the elastic constants, 2 runs (4 atoms, 19×19×19 k-mesh, 1 step): 4.3 to 6.2 min each on 32 vCPUs.", "Together these used 5.6 vCPU-hours."]}}